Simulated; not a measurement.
{"formula": "TlAlBr4", "space_group": "P2/c", "property": "surface energy and band edges", "of": {"face": "(0 0 1)", "termination": "Br, with Al at 2.30 Å, Br at 2.83 Å, Br at 3.05 Å, Br at 3.26 Å and 2 Tl at 4.85 Å beneath it as cut"}, "method": {"name": "r²SCAN+rVV10 on a slab", "program": "dft"}, "notes": ["The cut isn't flat, but goes round some atoms.", "The cut breaks 6.3 Tl–Br (3.30 to 3.40 Å) bonds per nm², for the two new faces together.", "The slab is bare and stoichiometric. A learned potential (PET-OMat) chose its cut and starting positions, from which r²SCAN+rVV10 relaxed it, with its middle held.", "The values leave out spin–orbit coupling.", "The remaining notes are on the crystal's structure and ground state.", "Without spin–orbit coupling, the gap in r²SCAN+rVV10 of a halide of Tl or Pb is typically about 10% too narrow.", "With spin–orbit coupling a gap in r²SCAN+rVV10 is usually too narrow, so it needn't be nearer the real one than the gap without."], "caution": "Some of these results are doubtful; see the notes after them.", "values": {"surface_energy_J_per_m2": null, "ionisation_energy_eV": null, "electron_affinity_eV": null}, "structure": {"cell": {"a": 8.583, "b": 7.377, "c": 13.104, "beta": 106.31}, "sites": [["Tl", "2e", 0, 0.1061, 0.25], ["Tl", "2f", 0.5, 0.6372, 0.25], ["Al", "4g", 0.2885, 0.2162, 0.0468], ["Br", "4g", 0.1545, 0.4264, 0.123], ["Br", "4g", 0.2019, 0.2554, 0.864], ["Br", "4g", 0.2168, 0.0704, 0.5892], ["Br", "4g", 0.436, 0.2654, 0.3933]], "relaxed_in": "r²SCAN+rVV10", "starting_structure": "a calculated one from the Materials Project", "slab": {"atoms": 48, "thickness_A": 25.2, "surface_cell": {"a": 7.38, "b": 8.58, "gamma": 90.0}}}, "ground_state": {"method": "r²SCAN+rVV10", "program": "dft", "energy_above_hull_meV_per_atom": 0, "magnetic_order": "none"}, "notes_on_the_results": {"notes": ["More than 3.5 Å below the face, neighbouring atoms move 0.5 Å against each other as the slab relaxes, so it may no longer be a piece of this crystal. So its figures are unreliable, and none is given as a value."], "on_the_method": {"known_error": "None applies, since it gives no value."}}, "run_times": {"this_property": ["The learned potential PET-OMat, first guess at the structure, which DFT may not use (24 atoms): 10 s on 4 vCPUs (AMD EPYC).", "The learned potential PET-OMat, screening and relaxations of candidate slabs, 3 runs (at most 128 atoms): from 63 s (1 face) to 16 min (15 faces) on 16 vCPUs (AMD EPYC), summing to 20 min.", "r²SCAN+rVV10 relaxation in a fixed cell, 6 runs (6 k-points, cell with vacuum): from 21 s (24 atoms, 6 steps) to 73 s (48 atoms, 7 steps) on 16 vCPUs (AMD EPYC), summing to 4.0 min.", "r²SCAN+rVV10 single point, 10 runs: from 7 s (24 atoms, 18 k-points) to 28 s (48 atoms, 6 k-points, cell with vacuum) on 16 vCPUs (AMD EPYC), summing to 3.0 min.", "r²SCAN+rVV10 single point (24 atoms, 4 k-points, cell with vacuum): 32 s on 4 vCPUs (AMD EPYC).", "r²SCAN+rVV10 single point with band energies, 2 runs (48 atoms, 9 k-points, bands at 20 k-points, cell with vacuum): 67 s to 2.8 min each on 16 vCPUs (AMD EPYC).", "r²SCAN+rVV10 single point with band energies, 2 runs (24 atoms, bands at 1 k-point): 13 s (12 k-points) and 14 s (8 k-points) on 4 vCPUs (AMD EPYC).", "HSE06 single point with band energies (24 atoms, 8 k-points, bands at 1 k-point): 20 s on 32 vCPUs (AMD EPYC).", "HSE06 single point (24 atoms, 4 k-points, cell with vacuum): 29 s on 16 vCPUs (AMD EPYC).", "Together these used 8.7 vCPU-hours.", "These runs were for 4 cuts of its faces together."]}}